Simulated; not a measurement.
{"formula": "Ca2YPt9", "space_group": "R-3m", "property": "orbital make-up of the electronic states", "method": {"name": "r²SCAN, with Löwdin's projections of the states", "program": "our DFT code", "known_error": "In our tests on 61 crystals, our DFT code and VASP agreed within 0.05 eV on a centre and 1 point on a share nine times in ten, but another choice of orbitals often changes a share by 10 to 60% of itself, and typically moves a centre by 0.1 eV, or by 0.3 for an early metal's d and 0.7 for a metal's p."}, "notes": ["Our DFT code projects the states on free atoms' orbitals, made orthogonal by Löwdin's method, and our own script averages over energy, so counts and shares are approximate.", "A shell's centre is the mean energy of the middle 80% of its filled states, over all its element's atoms, and its marks are the means around their 10% and 90% points. Its count includes its share of the bonds, so a formally empty shell has one too.", "Energies are from the Fermi level, and states are counted down to −12 eV, or −17 for Y 4d. A shell may have gaps between its marks, so its centre is a mean and needn't be a level. Weight in a distant band can pull a mark far out, and the centre too.", "Densities of states are of both spins, and are converged to about 5%, except beside narrow peaks and in dips. Those at the Fermi level are averaged over about 0.1 eV, so beside a steep edge they take in its tail.", "The rest of the states lies in shells that aren't named, such as most elements' outer s, or in no orbital, as between the atoms. Most metals' empty p shells aren't projected on, so their neighbours' counts and shares take in part of that weight.", "The empty d shell of Ca is projected on for the shares, and not for the counts.", "The d shells of Ca and Y are wide enough to take in part of the neighbours' states, so their weight in the filled states and at the Fermi level can be too high.", "These states are calculated without spin–orbit coupling, which would split Pt 5d."], "structure": {"cell": {"a": 5.346, "c": 26.621}, "sites": [["Ca", "6c", 0, 0, 0.1419], ["Y", "3a", 0, 0, 0], ["Pt", "3b", 0, 0, 0.5], ["Pt", "6c", 0, 0, 0.3327], ["Pt", "18h", 0.1654, 0.8346, 0.249]], "relaxed_in": "r²SCAN", "starting_structure": "a calculated one from the Alexandria database"}, "values": {"filled_shells": {"Y 4d": {"electrons_per_atom": 1.8, "centre_eV": -3.29, "lower_mark_eV": -6.1, "upper_mark_eV": -0.8}, "Pt 5d": {"electrons_per_atom": 9.1, "centre_eV": -3.42, "lower_mark_eV": -5.7, "upper_mark_eV": -1.2}}, "states_at_the_fermi_level_per_eV_per_atom": 0.57, "mean_states_per_eV_per_atom_in_ranges_from_the_fermi_level": {"−1.5 to 0 eV": 0.78, "−0.3 to 0 eV": 0.55, "0 to 0.3 eV": 0.7, "0 to 1.5 eV": 0.46}, "shares_at_the_fermi_level_percent": {"Pt 5d": 71, "Y 4d": 6, "Ca 3d": 4, "the rest": 19}, "states_at_the_fermi_level_per_eV_per_atom_of_its_element": {"Ca 3d": 0.14, "Y 4d": 0.38, "Pt 5d": 0.54}}, "ground_state": {"method": "r²SCAN", "program": "our DFT code", "energy_above_hull_meV_per_atom": 21, "magnetic_order": "none"}, "notes_on_the_results": {"notes": ["Within 1.5 eV of the Fermi level the density of states, per eV and atom and averaged over about 0.1 eV, is highest (1.59) at the lower end of that range. Within 1.5 eV of the Fermi level it is lowest (0.29) at +0.80 eV."]}, "run_times": {"this_property": ["Our DFT code, r²SCAN single point with density of states, 2 runs (12 atoms, 8×8×8 k-mesh, 15×15×15 k-mesh for the density of states): 32 to 39 s each on 16 vCPUs (AMD EPYC).", "Of these, the runs added for the analysis of the shells (methods run: r²SCAN) used 8.5 vCPU-minutes.", "Of these, the runs added for the analysis of the Fermi level (methods run: r²SCAN) used 10 vCPU-minutes.", "A calculation may also rest on runs that weren't added for it."]}}